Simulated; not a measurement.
{"formula": "Sr4Ca3Ag", "space_group": "P4/mmm", "property": "Bader charges", "method": {"name": "r²SCAN, with Bader's analysis of the density", "program": "our DFT code", "known_error": "In our tests on over 100 crystals, our DFT code's and VASP's mean charges of an element differed by 0.01 e in the median, and by about 0.3 e at most, in perchlorates, where our DFT code's match a calculation with all the electrons."}, "notes": ["Sites are numbered by element in the order of the structure's list, and are given only where an element's atoms differ by 0.05 e or more.", "A Bader charge is not an oxidation state: in a salt it's usually smaller, and in an alloy it also counts how the atoms share the space.", "Our own script averages the atoms' charges, and gives any maximum of the density on a bond between two like atoms of a non-metal or metalloid to those atoms.", "Electrons between the atoms, as in an electride, count as an atom's unless the density has a maximum there."], "caution": "The crystal's structure or ground state is in some doubt; see the notes after the results.", "values": {"mean_charges_e": {"Sr": 0.94, "Ca": -0.65, "Ag": -1.73}, "charges_of_unlike_sites_e": {"Sr1": 0.77, "Sr2": 1.11, "Ca1": -0.73, "Ca2": -0.61}, "mean_basin_volumes_Å3": {"Sr": 31.1, "Ca": 60.2, "Ag": 47.0}, "electrons_outside_the_atoms_per_formula_unit": 0.07}, "structure": {"cell": {"a": 4.03, "c": 21.763}, "sites": [["Sr", "2g", 0, 0, 0.1377], ["Sr", "2g", 0, 0, 0.4144], ["Ca", "1c", 0.5, 0.5, 0], ["Ca", "2h", 0.5, 0.5, 0.2753], ["Ag", "1d", 0.5, 0.5, 0.5]], "relaxed_in": "r²SCAN", "starting_structure": "a calculated one from the Alexandria database"}, "ground_state": {"method": "r²SCAN", "program": "our DFT code", "energy_above_hull_meV_per_atom": 50, "magnetic_order": "ferromagnetic", "kind_of_order_is_decided_in_this_method": false}, "notes_on_the_results": {"notes": ["The density has maxima away from the nuclei, whose 0.07 electrons per formula unit belong to no atom.", "The remaining notes are on the crystal's structure and ground state.", "The magnetic order is undecided, since a rougher run with opposed spins, which are slight within the atomic spheres, ended near or below parallel spins and wasn't followed up. DFT often gives a metal weak moments that the real one lacks, so this one's may not be real."]}, "run_times": {"this_property": ["Our DFT code, r²SCAN single point with Bader charges (8 atoms, 288 k-points, spin-polarised): 3.2 min on 4 vCPUs (AMD EPYC)."]}}